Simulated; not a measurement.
{"series": "on α-cristobalite SiO₂(101) with 4.9 single silanols per nm², at a grafted M–OH: LaCp₃ binds at O–H and loses Cp as CpH", "what_changes": "the hydroxide or amide that is grafted beneath", "about": "These values are gathered from the members' own records, and the series may have further members that aren't given here. A pair of members is compared in the methods that have both. The methods disagree on it if two put it in opposite orders, each by more than any stated margin, and it's otherwise too close to tell if one is within that margin. Signs are counted likewise. A percentage is null where the mean size is within the margin. Agreement between methods doesn't show that they're right.", "quantities": [{"quantity": "the barrier from the lowest earlier minimum on the surface to the saddle, in eV", "methods_and_checks": [{"for": ["Al(OH)₂", "B(OH)₂", "Ga(OH)₂", "In(OH)₂", "La(OH)₂", "Mg(OH)", "Sn(OH)₃", "Ta(OH)₄", "Y(OH)₂", "Zn(OH)", "Zr(OH)₃"], "about": "Plane-wave PAW DFT on slabs in VASP 6.6.1, with no zero-point terms. A learned potential proposed the structures, r²SCAN+rVV10 converged them, and any other method is a single point on those. This sort of step missed our check against measurements. Against 4 measured apparent activation energies, of silanes with silica's OH and of water with Al–CH₃, with zero-point terms added, r²SCAN+rVV10 was off by 0.27 eV on average (31% of their mean size), and too low in 2. On the same structures the error was 0.26 eV (30%) in HSE06-D3(BJ), 0.28 eV (33%) in rev-vdW-DF2, 0.48 eV (56%) in RPBE. Of 5 differences over 0.3 eV between those cases, r²SCAN+rVV10 had the right sign in 3, and was off by 0.45 eV (55%) on average. One reference was measured in supercritical CO₂, and one is our slope through two measured rates. No barrier of a metal precursor, or on a nitride, was checked. As a rough test of energies, one molecule's ligand exchanges in r²SCAN+rVV10 released this share of a whole cycle's measured heat, which includes the film's condensation: 72% for Al₂O₃. These checks, and any counts of repeated searches, are from calculations in our DFT code, another code. On our DFT code's structures for 81 cases, VASP's barriers and energies differed from that code's by a mean 0.016 eV in r²SCAN+rVV10 (1.4% of their mean size), by 0.009 eV or less in HSE06-D3(BJ) and RPBE (under 1%), and by 0.031 eV in rev-vdW-DF2 (3%). In the 38 quickest of 64 cases that were repeated whole, r²SCAN+rVV10's values differed by a median 0.013 eV (1%). But three of those searches ended with another path or site, and had values up to fourfold, or 1.5 eV, apart. RPBE has no dispersion term, so can put a state that dispersion binds, as it does a large adsorbed molecule, far too high. The methods' agreement is therefore also counted without it."}, {"for": ["Ge(OH)₃", "Si(OH)₃"], "about": "Plane-wave PAW DFT on slabs in VASP 6.6.1, with no zero-point terms. A learned potential proposed the structures, r²SCAN+rVV10 converged them, and any other method is a single point on those. This sort of step missed our check against measurements. Against 4 measured apparent activation energies, of silanes with silica's OH and of water with Al–CH₃, with zero-point terms added, r²SCAN+rVV10 was off by 0.27 eV on average (31% of their mean size), and too low in 2. On the same structures the error was 0.26 eV (30%) in HSE06-D3(BJ), 0.28 eV (33%) in rev-vdW-DF2, 0.48 eV (56%) in RPBE. Of 5 differences over 0.3 eV between those cases, r²SCAN+rVV10 had the right sign in 3, and was off by 0.45 eV (55%) on average. One reference was measured in supercritical CO₂, and one is our slope through two measured rates. No barrier of a metal precursor, or on a nitride, was checked. As a rough test of energies, one molecule's ligand exchanges in r²SCAN+rVV10 released this share of a whole cycle's measured heat, which includes the film's condensation: 72% for Al₂O₃. These checks, and any counts of repeated searches, are from calculations in our DFT code, another code. On our DFT code's structures for 81 cases, VASP's barriers and energies differed from that code's by a mean 0.016 eV in r²SCAN+rVV10 (1.4% of their mean size), by 0.009 eV or less in HSE06-D3(BJ) and RPBE (under 1%), and by 0.031 eV in rev-vdW-DF2 (3%). In the 38 quickest of 64 cases that were repeated whole, r²SCAN+rVV10's values differed by a median 0.013 eV (1%). But three of those searches ended with another path or site, and had values up to fourfold, or 1.5 eV, apart. RPBE has no dispersion term, so can put a state that dispersion binds, as it does a large adsorbed molecule, far too high. The methods' agreement is therefore also counted without it. A value “on a cluster” is a hybrid's on the slab, corrected to the named method on a cluster that is cut from it, and so isn't independent of that hybrid's."}], "agreement": {"margin": 0.03, "all methods but RPBE and ωB97M-V on a cluster": {"on_each_pair's_order": {"agree": 60, "disagree": 0, "too_close_to_tell": 6}}, "all methods": {"on_each_pair's_order": {"agree": 50, "disagree": 9, "too_close_to_tell": 7}}, "HSE06-D3(BJ) against r²SCAN+rVV10": {"on_each_pair's_order": {"agree": 62, "disagree": 0, "too_close_to_tell": 4}, "mean_difference": 0.0717, "mean_absolute_difference_as_percent_of_the_mean_size": 11.3}, "rev-vdW-DF2 against r²SCAN+rVV10": {"on_each_pair's_order": {"agree": 61, "disagree": 0, "too_close_to_tell": 5}, "mean_difference": -0.0917, "mean_absolute_difference_as_percent_of_the_mean_size": 14.1}, "RPBE against r²SCAN+rVV10": {"on_each_pair's_order": {"agree": 52, "disagree": 9, "too_close_to_tell": 5}, "mean_difference": -0.0442, "mean_absolute_difference_as_percent_of_the_mean_size": 20.1}, "ωB97M-V on a cluster against r²SCAN+rVV10": {"on_each_pair's_order": {"agree": 0, "disagree": 0, "too_close_to_tell": 1}, "mean_difference": 0.225, "mean_absolute_difference_as_percent_of_the_mean_size": 35.4}}}, {"quantity": "the largest rise on the whole way from the reactants to the products, any desorption included, in eV", "methods_and_checks": [{"for": ["Al(OH)₂", "B(OH)₂", "Ga(OH)₂", "In(OH)₂", "La(OH)₂", "Mg(OH)", "Sn(OH)₃", "Ta(OH)₄", "Y(OH)₂", "Zn(OH)", "Zr(OH)₃"], "about": "Plane-wave PAW DFT on slabs in VASP 6.6.1, with no zero-point terms. A learned potential proposed the structures, r²SCAN+rVV10 converged them, and any other method is a single point on those. This sort of step missed our check against measurements. Against 4 measured apparent activation energies, of silanes with silica's OH and of water with Al–CH₃, with zero-point terms added, r²SCAN+rVV10 was off by 0.27 eV on average (31% of their mean size), and too low in 2. On the same structures the error was 0.26 eV (30%) in HSE06-D3(BJ), 0.28 eV (33%) in rev-vdW-DF2, 0.48 eV (56%) in RPBE. Of 5 differences over 0.3 eV between those cases, r²SCAN+rVV10 had the right sign in 3, and was off by 0.45 eV (55%) on average. One reference was measured in supercritical CO₂, and one is our slope through two measured rates. No barrier of a metal precursor, or on a nitride, was checked. As a rough test of energies, one molecule's ligand exchanges in r²SCAN+rVV10 released this share of a whole cycle's measured heat, which includes the film's condensation: 72% for Al₂O₃. These checks, and any counts of repeated searches, are from calculations in our DFT code, another code. On our DFT code's structures for 81 cases, VASP's barriers and energies differed from that code's by a mean 0.016 eV in r²SCAN+rVV10 (1.4% of their mean size), by 0.009 eV or less in HSE06-D3(BJ) and RPBE (under 1%), and by 0.031 eV in rev-vdW-DF2 (3%). In the 38 quickest of 64 cases that were repeated whole, r²SCAN+rVV10's values differed by a median 0.013 eV (1%). But three of those searches ended with another path or site, and had values up to fourfold, or 1.5 eV, apart. RPBE has no dispersion term, so can put a state that dispersion binds, as it does a large adsorbed molecule, far too high. The methods' agreement is therefore also counted without it."}, {"for": ["Ge(OH)₃", "Si(OH)₃"], "about": "Plane-wave PAW DFT on slabs in VASP 6.6.1, with no zero-point terms. A learned potential proposed the structures, r²SCAN+rVV10 converged them, and any other method is a single point on those. This sort of step missed our check against measurements. Against 4 measured apparent activation energies, of silanes with silica's OH and of water with Al–CH₃, with zero-point terms added, r²SCAN+rVV10 was off by 0.27 eV on average (31% of their mean size), and too low in 2. On the same structures the error was 0.26 eV (30%) in HSE06-D3(BJ), 0.28 eV (33%) in rev-vdW-DF2, 0.48 eV (56%) in RPBE. Of 5 differences over 0.3 eV between those cases, r²SCAN+rVV10 had the right sign in 3, and was off by 0.45 eV (55%) on average. One reference was measured in supercritical CO₂, and one is our slope through two measured rates. No barrier of a metal precursor, or on a nitride, was checked. As a rough test of energies, one molecule's ligand exchanges in r²SCAN+rVV10 released this share of a whole cycle's measured heat, which includes the film's condensation: 72% for Al₂O₃. These checks, and any counts of repeated searches, are from calculations in our DFT code, another code. On our DFT code's structures for 81 cases, VASP's barriers and energies differed from that code's by a mean 0.016 eV in r²SCAN+rVV10 (1.4% of their mean size), by 0.009 eV or less in HSE06-D3(BJ) and RPBE (under 1%), and by 0.031 eV in rev-vdW-DF2 (3%). In the 38 quickest of 64 cases that were repeated whole, r²SCAN+rVV10's values differed by a median 0.013 eV (1%). But three of those searches ended with another path or site, and had values up to fourfold, or 1.5 eV, apart. RPBE has no dispersion term, so can put a state that dispersion binds, as it does a large adsorbed molecule, far too high. The methods' agreement is therefore also counted without it. A value “on a cluster” is a hybrid's on the slab, corrected to the named method on a cluster that is cut from it, and so isn't independent of that hybrid's."}], "agreement": {"margin": 0.03, "all methods but RPBE and ωB97M-V on a cluster": {"on_each_pair's_order": {"agree": 54, "disagree": 1, "too_close_to_tell": 11}}, "all methods": {"on_each_pair's_order": {"agree": 29, "disagree": 25, "too_close_to_tell": 12}}, "HSE06-D3(BJ) against r²SCAN+rVV10": {"on_each_pair's_order": {"agree": 54, "disagree": 0, "too_close_to_tell": 12}, "mean_difference": -0.0533, "mean_absolute_difference_as_percent_of_the_mean_size": 7.1}, "rev-vdW-DF2 against r²SCAN+rVV10": {"on_each_pair's_order": {"agree": 54, "disagree": 1, "too_close_to_tell": 11}, "mean_difference": -0.142, "mean_absolute_difference_as_percent_of_the_mean_size": 14.1}, "RPBE against r²SCAN+rVV10": {"on_each_pair's_order": {"agree": 33, "disagree": 21, "too_close_to_tell": 12}, "mean_difference": -0.229, "mean_absolute_difference_as_percent_of_the_mean_size": 33.8}, "ωB97M-V on a cluster against r²SCAN+rVV10": {"on_each_pair's_order": {"agree": 0, "disagree": 0, "too_close_to_tell": 1}, "mean_difference": 0.015, "mean_absolute_difference_as_percent_of_the_mean_size": 2.4}}}, {"quantity": "the saddle's energy from the gas, in eV"}, {"quantity": "the adsorption energy, in eV"}, {"quantity": "the reaction energy, in eV"}]}